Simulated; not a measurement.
{"formula": "Y8GeP3Se4", "space_group": "R-3m", "property": "optical response and colour of a metal", "method": {"name": "r²SCAN", "program": "dft", "known_error": "In our tests on 21 metals, its reflectance near 633 nm missed the measured one by 4 percentage points in the median, but by 19 to 28 in copper, TiN and AuAl₂, and in an earlier test by 38 in VN."}, "notes": ["The spectrum is that of independent particles, without local fields or spin–orbit coupling. The free electrons' damping isn't calculated, but taken as 0.1 eV. The transitions between bands are smeared by 0.1 eV, and their lifetimes, which would smooth peaks and dips, are left out.", "A reflectance is a flat surface's at normal incidence, and the colour is that of its mirror reflection in daylight. They and ε are means over polarisations. The film is free-standing and has that mean ε, and the sunlight is AM1.5G. The sphere is far smaller than the wavelength, and a value for a range is a mean over photon energy.", "The lowest plasmon is taken as the first energy at which ε₁ rises through zero with an ε₂ under 2, or under 5 if that zero is sharp. The strongest peak of energy loss can lie far higher."], "structure": {"cell": {"a": 8.108, "c": 20.09}, "sites": [["Y", "6c", 0, 0, 0.257], ["Y", "18h", 0.166, 0.834, 0.5893], ["Ge", "3a", 0, 0, 0], ["P", "9e", 0.5, 0, 0], ["Se", "3b", 0, 0, 0.5], ["Se", "9d", 0.5, 0, 0.5]], "relaxed_in": "r²SCAN", "starting_structure": "a calculated one from the Alexandria database"}, "values": {"unscreened_plasma_energy_of_free_electrons_eV": 4.21, "least_unscreened_plasma_energy_over_polarisations_eV": 3.79, "polarisation_of_plasmon_and_onset": "across c", "lowest_plasmon_eV": 1.39, "interband_onset_eV": null, "width_of_clear_window_above_plasmon_eV": 0.03, "reflectance_percent": {"450 nm": 27, "550 nm": 25, "633 nm": 25, "650 nm": 25}, "permittivity_at_633_nm": {"ε1": 4.7, "ε2": 5.4}, "interband_ε2": {"0.5 eV": 2.4, "0.75 eV": 0.97, "1 eV": 1.7, "1.25 eV": 1.7, "1.5 eV": 2.0, "2 eV": 5.1, "3 eV": 6.9, "5 eV": 7.3}, "colour_CIELAB": {"L*": 57, "a*": 3, "b*": -4, "C*": 5}, "sunlight_absorbed_by_an_opaque_piece_percent": 61, "daylight_through_a_10_nm_film_percent": 59, "width_of_hyperbolic_range_eV": 0.0, "absorption_of_a_small_sphere_in_water_um2_per_um3": {"400 to 700 nm": 12, "700 to 1350 nm": 18}, "mean_interband_ε2_from_800_to_2500_nm": 1.6}, "ground_state": {"method": "r²SCAN", "program": "dft", "energy_above_hull_meV_per_atom": 0, "magnetic_order": "none"}, "notes_on_the_results": {"notes": ["The free electrons' plasma energy is 4.21 eV (4.4 across c and 3.8 along c). The plasmon is given for light polarised across c, where the crystal conducts best. With the transitions between bands, the lowest plasmon lies at 1.39 eV, where that polarisation's ε₁ rises through zero and ε₂, with the free electrons' part, is 1.6. By axis, the lowest plasmons are: 1.39 eV across c and none under 8 eV (a zero at 1.20 eV is too damped) along c.", "Up to 8 eV, the mean ε₂ of the transitions between bands has a local peak of 8.9 at 5.6 eV. For light polarised across c, the ε₂ of the transitions between bands is already over 1 at 0.3 eV, the lowest energy that is looked at, so no onset is given. But it falls under 1 higher up. Counting only energies below 5 eV, it stays there longest from 0.79 eV, and that stretch ends at 1.42 eV. It stays under 1 from the plasmon up to 1.42 eV, which is a clear window of 0.03 eV, less than the transitions are smeared by.", "Between 0.5 and 5 eV, a small sphere of it in water absorbs with its most prominent peak at 1.24 eV, where its cross-section for each volume is 53 μm² per μm³ and ε is −3.5 + 1.8i for the polarisation that absorbs most. The sphere's plasmon needs ε₁ near −3.5 and a small ε₂.", "From 6.35 eV to 7.20 eV, ε₁ is negative for one polarisation and positive for another, and that is the widest of several such stretches. But to count as hyperbolic it has to be larger in size than ε₂ in both, and no such range is 0.05 eV wide. Within that stretch it comes nearest at 6.95 eV, where ε is −0.91 + 7.1i across c and 0.94 + 7.2i along c."]}, "run_times": {"this_property": ["r²SCAN single point with independent-particle optics (16 atoms, 196 k-points, 238 bands, k·p interpolation between the k-points): 3.6 min on 4 vCPUs (AMD EPYC)."]}}